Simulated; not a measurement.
{"formula": "AgNO3", "space_group": "R3c", "property": "point defect", "of": {"defect": "F on O's site"}, "method": {"name": "r²SCAN supercell at one k-point, searched from several starting structures in PBEsol, corrected for its size, and set against HSE06's band edges", "program": "VASP 6.6.1, with our DFT code for the band edges and the permittivity, and pydefect 0.10.1 for the correction"}, "notes": ["Charges from +1 to −1 were calculated, in a supercell of 60 atoms whose images lie 9.6 Å apart. There, at one mean-value k-point, away from Γ, VASP relaxed eleven defect structures with PBEsol, and then, with r²SCAN, the best at each charge that the defect held. A relaxation stops, often at its first step in the second functional, once it is predicted to gain under 4 meV more in the first or 8 meV in the second, and that gain is counted. One that runs out of steps may have up to 50 meV left. The size correction (after Kumagai and Oba) uses a static permittivity of 7.4 to 7.5 by axis.", "The remaining notes are on the crystal's structure and ground state.", "r²SCAN puts Cu's and Ag's filled d levels too high, so such a compound's gap is typically 0.8 to 1.5 eV too narrow, and can close."], "caution": "Some of these results are doubtful; see the notes after them.", "structure": {"cell": {"a": 5.155, "c": 16.388}, "sites": [["Ag", "6a", 0, 0, 0], ["N", "6a", 0, 0, 0.2246], ["O", "18b", 0.1263, 0.3981, 0.3907]], "relaxed_in": "r²SCAN", "starting_structure": "a calculated one from the Materials Project"}, "values": {"host_band_gap_eV": 3.58, "stable_charges": [1, 0, -1], "transition_levels": [{"charges": "+1/0", "above_valence_band_eV": 0.95, "below_conduction_band_eV": 2.63}, {"charges": "0/-1", "above_valence_band_eV": 1.54, "below_conduction_band_eV": 2.04}], "formation_energy_with_fermi_level_at_valence_band_top_eV": {"+1": 0.94, "0": 1.9, "-1": 3.43}, "formation_energy_with_fermi_level_in_mid_gap_eV": 1.64, "growth_for_these_energies": {"chemical_potentials_from_elements_at_0_K_eV": {"F": -2.09, "O": -0.07}, "in_equilibrium_with": ["N₂ gas at 1000 K and 1 bar", "solid Ag₅F₄ from our own calculations", "solid AgO from the Materials Project"]}, "unpaired_electrons": {"+1": 0, "0": 1, "-1": 0}, "capture_of_a_carrier": {"charge_before": 0, "captures": "electron", "zero_phonon_line_eV": 2.04, "relaxation_energy_eV": 0.62, "mean_phonon_energy_meV": 56, "huang_rhys_factor": null, "classical_barrier_to_nonradiative_capture_eV": 0.81, "emission_peak_if_radiative_eV": 1.42, "emission_width_at_300_K_eV": 0.49}}, "ground_state": {"method": "r²SCAN", "program": "our DFT code", "energy_above_hull_meV_per_atom": 0, "magnetic_order": "none"}, "notes_on_the_results": {"notes": ["Aligned by the mean electrostatic potential, HSE06's valence-band top lies 0.92 eV below r²SCAN's, and its conduction-band bottom 0.50 eV above r²SCAN's, whose gap is 2.16 eV with the supercell's settings. Unless it is said below, a deep level stays put while those edges move, so its depth changes by that edge's shift.", "At a charge of +1, it has 1 N at 1.59 Å, where O had 1 N at 1.26 Å. At a charge of 0, with one unpaired electron and 62% of the atoms' spin on three Ag, one F and one O, it has 2 Ag at 2.11 to 2.18 Å and 1 N at 2.37 Å, where O had 1 N at 1.26 Å, and lies 0.7 Å off the site. At a charge of −1, it has 3 Ag at 2.24 to 2.51 Å, 2 N at 2.58 Å and 2 O at 2.70 Å, where O had 1 N at 1.26 Å and 1 Ag at 2.41 Å, and lies 1.2 Å off the site, and one N atom has moved 0.8 Å away from the defect's site.", "By these energies the crystal can't form from N₂ and O₂ at 1000 K and 1 bar (−1.03 eV for N and −1.10 eV for O), so the growth that needs the least of those gases is taken, whether or not it is the best.", "At a charge of 0 the defect can capture an electron from the conduction-band bottom, which frees 2.04 eV. The atoms then move, by 7.2 amu^½ Å in mass-weighted distance, and give 0.62 eV to phonons, so the emission peaks at 1.42 eV. Of that relaxation, 0.34 eV is the correction for the cell's size, mostly for the ions' polarisation beyond it. The motion and its forces are only those within the cell. By the forces that set off that motion, the phonons' mean energy is 56 meV, and so the Huang–Rhys factor is 11. That makes the band 0.44 eV wide at half its height in the cold, and 0.49 eV at 300 K. The two states' parabolas cross 0.81 eV up, which is the classical barrier to capture without light. Any error in HSE06's gap passes into these energies. Stiff modes rule the phonons' mean energy, and far softer ones the atoms' motion, so that Huang–Rhys factor can't be trusted. The electron is taken from its band's edge, though by this method it first traps itself in this crystal, by 0.35 eV, which would lower the zero-phonon line by as much. In our tests in GaN, this method's emission peaks were 0.15 to 0.9 eV too low.", "With the Fermi level less than 0.15 eV below the conduction-band bottom its energy is below zero, so it would form until it had pushed the Fermi level back.", "Only the nearest neighbours are listed, so longer bonds may be left out. HSE06 often makes so wide a gap too narrow, by a few tenths of an eV or, in the widest, by over 2 eV, so levels may lie further from one edge or both than is given, and one just inside the true gap may be missed. The edges' error also passes into the formation energies of charged states, and of those with a shallow or localised carrier.", "Another form of this crystal is 4 meV per atom lower, so this one may be unstable to a distortion that this supercell can't hold."], "on_the_method": {"known_error": "Twenty donors' levels were 0.15 eV from measured ones on average, but the seven deeper than 0.1 eV were 0.4 off and the worst 1.4; formation energies were 0.5 eV off for Schottky and Frenkel pairs, nearly all in halides, and a like calculation of neutral oxygen vacancies was 0.8 eV off."}}, "run_times": {"this_property": ["Our DFT code, r²SCAN single point (10 atoms, 108 k-points): 4 s on 4 vCPUs (AMD EPYC).", "Our DFT code, HSE06 single point with band energies (10 atoms, 108 k-points, bands at 1 k-point): 16 s on 16 vCPUs (AMD EPYC).", "Our DFT code, r²SCAN single point with band energies (10 atoms, 196 k-points, bands at 4 k-points): 11 s on 4 vCPUs (Intel Xeon).", "Our DFT code, r²SCAN DFPT Γ-point phonons, permittivity and Born charges with their ground state (10 atoms, 128 k-points, further k-points of its own for the field's response): 27 s on 4 vCPUs (AMD EPYC 9R45).", "pydefect, finite-size charge corrections, 15 runs: 2 to 4 s each on 4 vCPUs, summing to 35 s.", "Its runs, timed or not, include those on the perfect crystal, and any on an element, but not those behind its hull of competing phases."]}}